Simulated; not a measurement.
{"formula": "Ca6Ag5Zn", "space_group": "Cmmm", "property": "optical response and colour of a metal", "method": {"name": "r²SCAN", "program": "dft", "known_error": "In our tests on 21 metals, its reflectance near 633 nm missed the measured one by 4 percentage points in the median, but by 19 to 28 in copper, TiN and AuAl₂, and in an earlier test by 38 in VN."}, "notes": ["The spectrum is that of independent particles, without local fields or spin–orbit coupling. The free electrons' damping isn't calculated, but taken as 0.1 eV. The transitions between bands are smeared by 0.1 eV, and their lifetimes, which would smooth peaks and dips, are left out.", "A reflectance is a flat surface's at normal incidence, and the colour is that of its mirror reflection in daylight. They and ε are means over polarisations. The film is free-standing and has that mean ε, and the sunlight is AM1.5G. The sphere is far smaller than the wavelength, and a value for a range is a mean over photon energy.", "r²SCAN puts the filled d bands of Ag too high, so any transitions from them begin too low, in a true metal by some tenths of an eV.", "The lowest plasmon is taken as the first energy at which ε₁ rises through zero with an ε₂ under 2, or under 5 if that zero is sharp. The strongest peak of energy loss can lie far higher. Over 8 eV ε₁ often grazes zero, so the plasmon can be many eV wide, and another zero could have counted. Its energy hasn't been tested against measurement."], "values": {"unscreened_plasma_energy_of_free_electrons_eV": 5.75, "least_unscreened_plasma_energy_over_polarisations_eV": 5.67, "polarisation_of_plasmon_and_onset": "none, as they are those of the mean ε", "lowest_plasmon_eV": 10.23, "interband_onset_eV": null, "reflectance_percent": {"450 nm": 47, "550 nm": 60, "633 nm": 62, "650 nm": 61}, "permittivity_at_633_nm": {"ε1": -6.8, "ε2": 8.0}, "interband_ε2": {"0.5 eV": 19, "0.75 eV": 5.9, "1 eV": 3.5, "1.25 eV": 4.1, "1.5 eV": 4.6, "2 eV": 7.2, "3 eV": 4.6, "5 eV": 2.9}, "plasmonic_quality_−ε1/ε2_at_633_nm": 0.85, "colour_CIELAB": {"L*": 81, "a*": 1, "b*": 11, "C*": 11}, "sunlight_absorbed_by_an_opaque_piece_percent": 29, "daylight_through_a_10_nm_film_percent": 52, "width_of_hyperbolic_range_eV": 0.0, "absorption_of_a_small_sphere_in_water_um2_per_um3": {"400 to 700 nm": 45, "700 to 1350 nm": 6.9}, "mean_interband_ε2_from_800_to_2500_nm": 5.7}, "structure": {"cell": {"a": 5.202, "b": 15.62, "c": 7.368}, "sites": [["Ca", "4k", 0, 0, 0.2518], ["Ca", "8n", 0, 0.334, 0.2521], ["Ag", "2b", 0.5, 0, 0], ["Ag", "4i", 0, 0.1676, 0], ["Ag", "4j", 0, 0.1658, 0.5], ["Zn", "2c", 0.5, 0, 0.5]], "relaxed_in": "r²SCAN", "starting_structure": "a calculated one from the Alexandria database"}, "ground_state": {"method": "r²SCAN", "program": "dft", "energy_above_hull_meV_per_atom": 36, "magnetic_order": "none"}, "notes_on_the_results": {"notes": ["The free electrons' plasma energy is 5.75 eV (5.8 along a, 5.7 along b and 5.8 along c). The mean ε₁ first rises through zero at 4.04 eV, but with an ε₂ of 2.7 that is too damped to count as a plasmon. With such a loss a zero counts only if its width is under a fifth of its energy, and this one's width is 1.08 eV. The lowest zero that is sharp, or has little loss, is the plasmon at 10.23 eV.", "Up to 8 eV, the mean ε₂ of the transitions between bands has local peaks of 7.6 at 1.9 eV, 4.5 at 4.5 eV and 3.7 at 6.2 eV. It is already over 1 at 0.3 eV, the lowest energy that is looked at, so no onset is given. A clear window, in which it stays under 1 just above the plasmon, is looked for only where the plasmon lies under 5 eV.", "At 633 nm, depending on the polarisation, it reflects 61% along a, 60% along b and 64% along c, a contrast of 3 points by the unrounded values.", "Between 0.5 and 5 eV, a small sphere of it in water absorbs with its most prominent peak at 3.71 eV, where its cross-section for each volume is 87 μm² per μm³ and ε is −1.5 + 3.3i. The sphere's plasmon needs ε₁ near −3.5 and a small ε₂."]}, "run_times": {"this_property": ["r²SCAN single point with independent-particle optics (12 atoms, 192 k-points, 96-point k-mesh for the optics, 199 bands, k·p interpolation between the k-points): 2.9 min on 4 vCPUs (AMD EPYC)."]}}